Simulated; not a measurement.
{"formula": "Ra2CeO4", "space_group": "Pbam", "property": "band gap", "method": {"name": "HSE06, without phonons or spin–orbit coupling, but for the values that name the coupling", "program": "dft", "known_error": "In our three tests on gaps that end in an empty f level, HSE06 without spin–orbit coupling lay 0 to 1.1 eV above the measured optical gap."}, "notes": ["The change that spin–orbit coupling makes to the gap is from HSE06 made self-consistent with it.", "Coordinates of k are in the reciprocal axes of the conventional cell.", "The remaining notes are on the crystal's structure and ground state.", "Nearly all the compounds of Ra from which the hull is built are copies of like elements' compounds, so a missing competing phase is likelier than usual."], "values": {"band_gap_eV": 3.93, "gap_type": "indirect", "valence_top_at": "zone-boundary point k = (0, 0.5, 0.5)", "conduction_bottom_at": "zone-boundary point k = (0.5, 0.5, 0.5)", "least_direct_gap_eV": 4.08, "least_direct_gap_at": "zone-boundary point k = (0, 0.5, 0.5)", "band_gap_with_spin_orbit_eV": 3.76, "least_direct_gap_with_spin_orbit_eV": 3.82}, "structure": {"cell": {"a": 6.659, "b": 11.092, "c": 3.739}, "sites": [["Ra", "4g", 0.0599, 0.3227, 0], ["Ce", "2b", 0, 0, 0.5], ["O", "4g", 0.2038, 0.046, 0], ["O", "4h", 0.1327, 0.8195, 0.5]], "relaxed_in": "r²SCAN", "starting_structure": "a guess, made by putting other elements into another crystal's structure, with its cell estimated from like compounds, by learned potentials and a fit to DFT's volumes"}, "ground_state": {"method": "r²SCAN", "program": "dft", "energy_above_hull_meV_per_atom": 23, "band_gap_eV": 2.49, "band_gap_with_spin_orbit_eV": 2.33, "magnetic_order": "none"}, "run_times": {"this_property": ["HSE06 single point with band energies (14 atoms, 32 k-points, bands at 6 k-points): 7.0 min on 32 vCPUs (AMD EPYC).", "HSE06 single point with band energies (14 atoms, 20 k-points, bands at 4 k-points): 5.4 min on 16 vCPUs (Intel Xeon).", "HSE06+SOC single point with band energies (14 atoms, 20 k-points, bands at 4 k-points): 19 min on 32 vCPUs (AMD EPYC).", "Together these used 15 vCPU-hours."]}}